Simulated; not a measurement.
{"formula": "Ti5Ga3", "space_group": "P6_3/mcm", "property": "magnetic ordering temperature, exchange couplings and magnons", "method": {"name": "r²SCAN linear response, with a classical Monte Carlo", "program": "The DFT code and UppASD 6.0.2"}, "notes": ["The spins are turned slightly, with all the electrons free to relax, and the energy is mapped on E = −Σ J e·e over pairs of unit vectors, so a positive J favours parallel spins.", "The Curie–Weiss temperature is much rougher than an ordering temperature, and can have the wrong sign where couplings compete.", "A coupling's neighbours are the number of such pairs that an atom of its first site has, on average.", "An element's sites are numbered as they come in the structure.", "The remaining notes are on the crystal's structure and ground state.", "A real form can lie above another if it is made at high pressure or temperature. DFT can also misrank two forms, as r²SCAN puts rutile above anatase, and hcp Co above bcc.", "r²SCAN can give a metal moments that are too large, or that the real one lacks, and can choose the wrong order."], "caution": "Some of these results are doubtful; see the notes after them.", "structure": {"cell": {"a": 7.572, "c": 5.303}, "sites": [["Ti", "4d", "1/3", "2/3", 0], ["Ti", "6g", 0.239, 0, 0.25], ["Ga", "6g", 0.6059, 0, 0.25]], "relaxed_in": "r²SCAN", "starting_structure": "a calculated one from the Materials Project"}, "values": {"curie_temperature_K": 61, "mean_field_temperature_K": 183, "curie_weiss_temperature_K": 183, "model_keeps_the_order": true, "magnon_bandwidth_meV": 216, "spin_wave_stiffness_meV_Å2": 146, "exchange_stiffness_pJ_per_m": 0.8, "mean_spins_with_what_they_induce_μB": {"Ti1": 0.9}, "chief_couplings": [{"pair": "Ti1–Ti1", "distance_Å": 2.65, "neighbours": 2, "J_meV": 22.0}, {"pair": "Ti1–Ti1", "distance_Å": 4.37, "neighbours": 3, "J_meV": -1.9}, {"pair": "Ti1–Ti1", "distance_Å": 5.11, "neighbours": 6, "J_meV": 0.6}, {"pair": "Ti1–Ti1", "distance_Å": 5.3, "neighbours": 2, "J_meV": 2.6}, {"pair": "Ti1–Ti1", "distance_Å": 6.87, "neighbours": 6, "J_meV": 0.5}, {"pair": "Ti1–Ti1", "distance_Å": 7.95, "neighbours": 2, "J_meV": -2.2}]}, "ground_state": {"method": "r²SCAN", "program": "dft", "energy_above_hull_meV_per_atom": 26, "magnetic_order": "ferromagnetic"}, "notes_on_the_results": {"notes": ["In this calculation it is a metal. The moment on Ti2 (0.20 μB) counts as induced, and not as a spin. Induced moments are by Hirshfeld's partitioning.", "All of one atom's couplings add up to: Ti1 +47.4 meV. The model fades them out between 12 and 24 Å, and each sum is of the faded ones, though the chief couplings are given whole.", "In the model this order is stable against every small turn, so no spiral, canting or other order lies lower.", "Moments this small change their size as they turn, which the model leaves out, so the temperatures may be wrong by a factor of two or more.", "The magnons are from linear spin-wave theory without anisotropy. Their stiffness is the geometric mean of three principal values that run from 110 to 280 meV Å². The higher magnons would be broadened by the electrons' spin flips. The model holds these small moments at a fixed size, so its magnons may be far off.", "The response is on a k-mesh of 490 points, with a smearing of 0.1 eV.", "A metal's distant couplings converge slowly. In our test on 142 metals of up to 16 atoms, by the force theorem, a k-mesh 1.5 times as fine, with the couplings faded out by 36 Å, changed the mean-field temperature by a median 1%. It changed those stiffnesses and magnon speeds that we would give as values by a median 3%, and one in ten by over 14%, and it reversed the order's stability against small turns in 9 of the metals.", "The remaining notes are on the crystal's structure and ground state.", "The crystal lies 26 meV per atom above another structure of this formula, one from the Materials Project in space group I4/mcm."]}, "run_times": {"this_property": ["r²SCAN single point (16 atoms, 80 k-points, spin-polarised, light settings): 18 s on 4 vCPUs (AMD EPYC).", "r²SCAN single point with exchange couplings (16 atoms, 490 k-points, spin-polarised): 6.6 min on 16 vCPUs (Intel Xeon).", "UppASD, classical Heisenberg Monte Carlo temperature scan with the model's ground state and spin waves (4 spins and 1,728 couplings per cell, supercells of some thousands of spins): 5.4 min on 2 vCPUs (AMD EPYC).", "Together these used 2.0 vCPU-hours."]}}